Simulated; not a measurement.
{"formula": "Ca2MgIn", "space_group": "P4/mmm", "property": "relaxed structure and formation energy", "method": {"name": "r²SCAN", "program": "dft", "known_error": "On alloys and other crystals with few anions or none in our tests, it missed measured formation enthalpies by 0.05 eV per atom and volumes by 1.5% on average. Its competing phases and elements may have used any of our builds. Put on one zero, their energies agreed within 0.13 meV per atom in nine of ten, but about one magnetic run in fifty ended in another state."}, "notes": ["A learned potential took the relaxation's first steps, and DFT finished it. No distortion of lower symmetry was looked for, except any that an order of spins or orbitals brings, so the crystal may be unstable against one.", "The hull is built from a list of measured and predicted phases of these elements, in the same method. Most of those were relaxed by a learned potential and then loosely by DFT, which in a few left the potential's cell as it was.", "The states at the Fermi level are averaged over about 0.1 eV.", "The formation energy is relative to fcc Ca, hcp Mg and tetragonal In."], "values": {"formation_energy_eV_per_atom": -0.363, "energy_above_hull_meV_per_atom": 14, "cohesive_energy_eV_per_atom": 2.43, "band_gap_eV": 0.0, "states_at_fermi_level_per_eV_per_atom": 0.46, "unenhanced_sommerfeld_coefficient_mJ_per_K2_per_mol_of_atoms": 1.08, "density_g_per_cm3": 3.13, "volume_Å3_per_atom": 29.13, "magnetic_order": "none", "dimensions_of_bonding": 3, "is_polar": false, "nearest_neighbours_Å": {"Ca–In": 3.36, "Ca–Mg": 3.36}, "neighbours": {"Ca": "4 Mg at 3.36 Å, 4 In at 3.36 Å and 6 Ca (2 at 3.87 and 4 at 3.88 Å)", "Mg": "8 Ca at 3.36 Å [cube]", "In": "8 Ca at 3.36 Å [cube]"}, "shortest_distances_of_other_pairs_Å": {"Mg–Mg": 3.87, "In–In": 3.87, "Mg–In": 3.88}, "lowest_mixture_of_other_formulas": [{"formula": "Ca2In", "space_group": "Pnma", "share_of_atoms": 0.5, "formation_energy_eV_per_atom": -0.468, "structure_is_from": "the Materials Project"}, {"formula": "Ca2Mg3In", "space_group": "P6_3/mmc", "share_of_atoms": 0.5, "formation_energy_eV_per_atom": -0.287, "structure_is_from": "our own calculations"}], "energy_above_that_mixture_meV_per_atom": 14}, "structure": {"cell": {"a": 5.489, "c": 3.867}, "sites": [["Ca", "2e", 0, 0.5, 0.5], ["Mg", "1a", 0, 0, 0], ["In", "1c", 0.5, 0.5, 0]], "relaxed_in": "r²SCAN", "before_relaxation": {"source": "a calculated one from the Open Quantum Materials Database", "space_group": "P4/mmm", "cell": {"a": 5.456, "c": 3.898}, "sites": [["Ca", "2e", 0, 0.5, 0.5], ["Mg", "1a", 0, 0, 0], ["In", "1c", 0.5, 0.5, 0]]}}, "notes_on_the_results": {"notes": ["Another structure of this formula, one built by analogy with a form of Ba₂MgIn, in space group Cmcm, lies 14 meV per atom below the crystal. That structure has a formation energy of −0.376 eV per atom and 30.1 Å³ per atom, and is listed with 8 atoms in its primitive cell. On its own mesh of k-points, that structure's gap is zero in r²SCAN.", "No moments survive from a start with parallel spins."]}, "run_times": {"relaxation_and_ground_state": ["The learned potential PET-MAD, first guess at the structure, which DFT may not use (4 atoms): 12 s on 4 vCPUs (Intel Xeon).", "r²SCAN single point, 3 runs (4 atoms): from 8 s (300 k-points, light settings) to 12 s (300 k-points, spin-polarised, light settings) on 4 vCPUs (Intel Xeon), summing to 30 s.", "r²SCAN relaxation (4 atoms, 300 k-points, 6 steps): 25 s on 4 vCPUs (Intel Xeon).", "r²SCAN relaxation (4 atoms, 1,782 k-points, 5 steps): 12 s on 16 vCPUs (Intel Xeon).", "r²SCAN single point with band energies (4 atoms, 350 k-points, bands at 194 k-points): 14 s on 4 vCPUs (Intel Xeon).", "Together these used 8.6 vCPU-minutes."]}}